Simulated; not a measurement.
{"formula": "Hf3SiC", "space_group": "Cmcm", "property": "electric field gradients and quadrupole couplings", "method": {"name": "r²SCAN", "program": "dft", "known_error": "In our tests on 74 crystals, 83 quadrupole couplings of various elements lay typically 10% from the measured ones, and within 25% four times in five, though small ones can be far off."}, "notes": ["The gradients are for atoms at rest. Vzz is the tensor's principal value of largest size. A coupling is the size of eQVzz/h, for the isotope's tabulated quadrupole moment Q (Stone, IAEA, INDC(NDS)-0833, 2021). A site's number counts its element's sites in the structure's order.", "Spin–orbit coupling is left out, which can move the gradients at and beside Hf. In our tests it moved some heavy elements' by next to nothing, and Bi's in Bi₂Se₃ by over half."], "caution": "Some of these results are doubtful; see the notes after them.", "values": {"sites": {"Hf1": {"Vzz_1e21_V_per_m2": 33.3, "asymmetry": 0.94, "Vzz_axis": "along b", "isotope": "177Hf", "quadrupole_coupling_size_MHz": 2716, "highest_NQR_line_MHz": 527}, "Hf2": {"Vzz_1e21_V_per_m2": 12.6, "asymmetry": 0.19, "Vzz_axis": "at 85° to its shortest bond (to C)", "isotope": "177Hf", "quadrupole_coupling_size_MHz": 1025, "highest_NQR_line_MHz": 219}, "Si": {"Vzz_1e21_V_per_m2": -0.83, "asymmetry": 0.68}, "C": {"Vzz_1e21_V_per_m2": -0.49, "asymmetry": 0.26}}}, "structure": {"cell": {"a": 3.426, "b": 11.041, "c": 8.672}, "sites": [["Hf", "4c", 0, 0.0568, 0.25], ["Hf", "8f", 0, 0.3684, 0.0514], ["Si", "4c", 0, 0.7485, 0.25], ["C", "4a", 0, 0, 0]], "relaxed_in": "r²SCAN", "starting_structure": "a calculated one from the Alexandria database"}, "ground_state": {"method": "r²SCAN", "program": "dft", "energy_above_hull_meV_per_atom": 40, "magnetic_order": "none"}, "notes_on_the_results": {"notes": ["At Si and C, a coarser mesh of k-points may change the gradient by up to a quarter, or by 0.04 × 10²¹ V/m² where it is small.", "Where the asymmetry is near 1, Vzz's sign and axis say little."]}, "run_times": {"this_property": ["r²SCAN single point with electric field gradients, 2 runs (10 atoms): 17 s (1,176 k-points) and 28 s (2,430 k-points) on 16 vCPUs (AMD EPYC)."]}}